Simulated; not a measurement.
{"formula": "MnSb2H4F16", "space_group": "P-1", "property": "Bader charges", "method": {"name": "r²SCAN+U+rVV10 (U = 1.7 eV on Mn), with Bader's analysis of the density", "program": "our DFT code", "known_error": "In our tests on over 100 crystals, our DFT code's and VASP's mean charges of an element differed by 0.01 e in the median, and by about 0.3 e at most, in perchlorates, where our DFT code's match a calculation with all the electrons."}, "notes": ["Sites are numbered by element in the order of the structure's list, and are given only where an element's atoms differ by 0.05 e or more.", "A Bader charge is not an oxidation state: in a salt it's usually smaller, and in an alloy it also counts how the atoms share the space.", "Our own script averages the atoms' charges, and gives any maximum of the density on a bond between two like atoms of a non-metal or metalloid to those atoms.", "The values leave out spin–orbit coupling.", "The remaining notes are on the crystal's structure and ground state.", "In our tests on five chlorides and bromides, the gap in r²SCAN with a U was up to 1.5 eV too narrow. We have tested no fluoride, whose gap may be several eV too narrow.", "r²SCAN+U+rVV10 can choose the wrong magnetic order, or give one to a crystal that really has none."], "caution": "The crystal's structure or ground state is in some doubt; see the notes after the results.", "values": {"mean_charges_e": {"Mn": 1.71, "Sb": 3.41, "H": 0.76, "F": -0.72}, "charges_of_unlike_sites_e": {"F1": -0.74, "F2": -0.77, "F3": -0.72, "F4": -0.74, "F5": -0.75, "F6": -0.69, "F7": -0.69, "F8": -0.69}, "mean_basin_volumes_Å3": {"Mn": 10.0, "Sb": 8.2, "H": 0.9, "F": 15.0}}, "structure": {"cell": {"a": 5.049, "b": 5.874, "c": 9.14, "alpha": 89.61, "beta": 91.03, "gamma": 91.38}, "sites": [["Mn", "1a", 0, 0, 0], ["Sb", "2i", 0.4814, 0.7346, 0.7381], ["H", "2i", 0.061, 0.7416, 0.2426], ["H", "2i", 0.0243, 0.748, 0.4625], ["F", "2i", 0.087, 0.2511, 0.6229], ["F", "2i", 0.1416, 0.7524, 0.146], ["F", "2i", 0.1695, 0.7434, 0.6185], ["F", "2i", 0.2174, 0.2452, 0.1275], ["F", "2i", 0.3269, 0.9657, 0.8599], ["F", "2i", 0.321, 0.5196, 0.8614], ["F", "2i", 0.3556, 0.4887, 0.3704], ["F", "2i", 0.3594, 0.0305, 0.37]], "relaxed_in": "r²SCAN+U+rVV10 (U = 1.7 eV on Mn)", "starting_structure": "a guess, made by putting other elements into another crystal's structure, and relaxing or resizing it with learned potentials"}, "ground_state": {"method": "r²SCAN+U+rVV10", "program": "our DFT code", "energy_above_hull_meV_per_atom": 0, "magnetic_order": "ferromagnetic", "kind_of_order_is_decided_in_this_method": false}, "notes_on_the_results": {"notes": ["The remaining notes are on the crystal's structure and ground state.", "The magnetic order is undecided, since the lowest states are too close to rank with confidence.", "The gap depends on the order: in r²SCAN+U+rVV10 and on the same k-points, another state, with opposed spins and no net moment, has a gap that is 0.06 eV wider."]}, "run_times": {"this_property": ["Our DFT code, r²SCAN+U+rVV10 single point with Bader charges (23 atoms, 160 k-points, spin-polarised): 88 s on 16 vCPUs (Intel Xeon)."]}}